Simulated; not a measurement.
{"formula": "LaAlO3", "space_group": "Cmcm", "property": "spin–orbit splittings at the band edges", "method": {"name": "r²SCAN with spin–orbit coupling", "program": "dft", "known_error": "In our tests on 11 semiconductors with no atom heavier than tellurium, r²SCAN's split-off energies were typically 5% under the measured ones (in Carrier and Wei, arXiv:cond-mat/0403409), while its gaps are usually too narrow, and its spin splittings have had only one test against measurement (Sakano et al., arXiv:1205.3005)."}, "notes": ["The bands, and so the gap, were made self-consistent with spin–orbit coupling, with no atom moved.", "The crystal has an inversion, which with time reversal keeps every level twofold, so no band's spins are split.", "The remaining notes are on the crystal's structure and ground state.", "The gap in r²SCAN is typically 20 to 30% too narrow, by our tests."], "structure": {"cell": {"a": 12.304, "b": 7.095, "c": 10.177}, "sites": [["La", "4a", 0, 0, 0], ["La", "8e", 0.3292, 0, 0], ["Al", "4c", 0, 0.406, 0.25], ["Al", "8g", 0.1289, 0.7944, 0.25], ["O", "4c", 0, 0.9042, 0.25], ["O", "8f", 0, 0.3118, 0.0911], ["O", "8g", 0.1191, 0.5458, 0.25], ["O", "16h", 0.1773, 0.1565, 0.5936]], "relaxed_in": "r²SCAN", "starting_structure": "a calculated one from the Alexandria database"}, "values": {"r²SCAN_gap_without_the_coupling_eV": 5.01, "r²SCAN_gap_with_the_coupling_eV": 5.01, "valence_top_at": "Γ", "conduction_bottom_at": "Γ", "valence_spin_splitting_meV": 0, "valence_spin_splitting_coefficient_α_eV_Å": 0, "conduction_spin_splitting_meV": 0, "conduction_spin_splitting_coefficient_α_eV_Å": 0}, "measured": ["Measured on LaAlO3 (amorphous): band gap 5.6 eV.", "Measured on LaAlO3 (perovskite): band gap 5.6 eV (d-state bandgap).", "Measured on LaAlO3 (rhombohedral perovskite, R-3c): band gap 5.5 eV (single crystal, 300 K, VUV optical absorption)."], "ground_state": {"method": "r²SCAN", "program": "dft", "energy_above_hull_meV_per_atom": 50, "magnetic_order": "none"}, "notes_on_the_results": {"notes": ["Without the coupling, neither edge is a threefold level that lies clear of the other bands, so no split-off energy is given.", "The remaining notes are on the crystal's structure and ground state.", "The crystal lies 50 meV per atom above another structure of this formula, a measured one (COD 1521190) in space group R-3c."]}, "run_times": {"this_property": ["r²SCAN+SOC single point with band energies (30 atoms, 24 k-points, with a search for the band edges over many further k-points): 39 s on 16 vCPUs (AMD EPYC)."]}}